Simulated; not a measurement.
{"formula": "Y4GeSeS2", "space_group": "P2/m", "property": "plasma frequency and Fermi velocity", "method": {"name": "r²SCAN", "program": "The DFT code and BoltzTraP2 26.3.1", "known_error": "In our tests on 28 metals, its plasma frequencies missed the measured ones by 13% in the median and were mostly too high, most of all in the magnets Fe and FeSn, at 1.7 and 2.6 times the measured."}, "notes": ["BoltzTraP2 interpolated the bands from 6168 irreducible k-points. The sums over the Fermi surface are at 300 K, without spin–orbit coupling. The plasma frequency is Drude's, unscreened. All electrons are taken to have one mean free path λ, which isn't calculated. Correlations that make electrons heavier are left out."], "structure": {"cell": {"a": 6.936, "b": 4.022, "c": 7, "beta": 109.43}, "sites": [["Y", "2m", 0.2581, 0, 0.763], ["Y", "2n", 0.2506, 0.5, 0.2429], ["Ge", "1a", 0, 0, 0], ["Se", "1f", 0, 0.5, 0.5], ["S", "1e", 0.5, 0.5, 0], ["S", "1g", 0.5, 0, 0.5]], "relaxed_in": "r²SCAN", "starting_structure": "a calculated one from the Alexandria database"}, "values": {"plasma_frequency_eV": 4.24, "rms_fermi_velocity_1e5_m_per_s": 7.06, "resistivity_times_mean_free_path_1e-16_ohm_m2": 20.1, "lowest_plasma_frequency_eV": 3.94, "highest_plasma_frequency_eV": 4.6, "resistivity_times_mean_free_path_along_best_axis_1e-16_ohm_m2": 18.1, "resistivity_times_mean_free_path_along_worst_axis_1e-16_ohm_m2": 22.7}, "ground_state": {"method": "r²SCAN", "program": "dft", "energy_above_hull_meV_per_atom": 19, "magnetic_order": "none"}, "notes_on_the_results": {"notes": ["The plasma frequency is 4.60 eV at 10° from a, 4.17 along b and 3.94 at 10° from the normal to the ab plane, with a root mean square of 4.24. On their own k-mesh, these sums have 0.32 states per eV and atom at the Fermi level.", "The resistivity times λ is 18.1 × 10⁻¹⁶ Ω m² at 3° from a, 20.1 along b and 22.7 at 3° from the normal to the ab plane, with a harmonic mean of 20.1."]}, "run_times": {"this_property": ["r²SCAN single point with band energies, 11 runs (8 atoms, 250 k-points): from 11 s (bands at 113 k-points) to 40 s (bands at 2,194 k-points) on 16 vCPUs (AMD EPYC), summing to 3.9 min.", "BoltzTraP2, band interpolation and Boltzmann transport, 4 runs (8 atoms, 4 bands): from 5 s (113 irreducible k-points) to 19 s (2,194 irreducible k-points) on 4 vCPUs (Intel Xeon), summing to 34 s.", "BoltzTraP2, band interpolation and Boltzmann transport (8 atoms, 4 bands, 6,168 irreducible k-points): 1.8 min on 32 vCPUs (AMD EPYC).", "Together these used 2.0 vCPU-hours."]}}